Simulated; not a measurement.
{"formula": "ZnRh2O4", "space_group": "Fd-3m", "property": "point defect", "of": {"defect": "C on O's site"}, "method": {"name": "HSE06 supercell at one k-point, with the atoms held where r²SCAN left them after a search in PBEsol, and corrected for its size", "program": "VASP 6.6.1, with our DFT code for the band gap and the permittivities, and pydefect 0.10.1 for the correction"}, "notes": ["Charges from 0 to −2 were calculated, in a supercell of 84 atoms whose images lie 10.4 Å apart. There, at one mean-value k-point, away from Γ, VASP relaxed eight defect structures with PBEsol, and then, with r²SCAN, the best at each charge that the defect held. A relaxation stops, often at its first step in the second functional, once it is predicted to gain under 4 meV more in the first or 8 meV in the second, and that gain is counted. One that runs out of steps may have up to 50 meV left. The size correction (after Kumagai and Oba) uses a static permittivity of 11.0.", "Only the nearest neighbours are listed, so longer bonds may be left out.", "In such a compound of Rh, HSE06's gap may be too wide as well as too narrow, and the levels' depths err with it.", "The remaining notes are on the crystal's structure and ground state.", "The gap of an oxide of Zn, Cd, In or tetravalent Sn in r²SCAN is often half the real one."], "caution": "Some of these results are doubtful; see the notes after them.", "structure": {"origin_choice": 2, "cell": {"a": 8.521}, "sites": [["Zn", "8a", 0.125, 0.125, 0.125], ["Rh", "16d", 0.5, 0.5, 0.5], ["O", "32e", 0.2599, 0.2599, 0.2599]], "relaxed_in": "r²SCAN", "starting_structure": "a measured one from the Crystallography Open Database"}, "values": {"host_band_gap_eV": 2.9, "stable_charges": null, "transition_levels": [{"charges": "0/-2", "above_valence_band_eV": null, "below_conduction_band_eV": null}]}, "ground_state": {"method": "r²SCAN", "program": "our DFT code", "energy_above_hull_meV_per_atom": 0, "magnetic_order": "none"}, "notes_on_the_results": {"notes": ["VASP then ran HSE06 on two of the defect's structures and on the perfect cell, with the atoms held. Those are the states that were stable in r²SCAN or might become so, and the hybrid hasn't tested any other charge. The valence-band top is the perfect cell's highest level, moved by r²SCAN's step from its k-point to the true top, and the gap of 2.9 eV is HSE06's by our DFT code.", "As the Fermi level rises through the gap, the defect's charge seems to go from 0 to −2. (0/−2) isn't settled: at a charge of −1, the search for a trapped hole found only one that has at most a quarter of its orbital on any one atom, and whose depth this method can't give. Such a carrier can still be a small polaron that one atom shares with its neighbours. By r²SCAN or r²SCAN+rVV10, with the self-interaction taken out, most that we examined had over two thirds of their orbital on seven atoms. Whatever that state's energy, the charges 0 and −2 cross 1.86 eV above the valence-band top and 1.04 eV below the conduction-band bottom. The charge of 0 may not be stable at all, since the state at a charge of −1 may lie lower. No positive state was found to be stable in the gap.", "Counting from the valence-band top, the study from r²SCAN's energies, in the same gap, has (0/−2) unsettled at 2.03 eV. Not all of that study's levels are settled.", "At a charge of −2, it has 1 Zn at 1.95 Å and 3 Rh at 1.96 Å, where O had 1 Zn at 1.99 Å and 3 Rh at 2.05 Å. At a charge of 0, it has 3 Rh at 1.89 Å and 1 Zn at 2.19 Å, where O had 1 Zn at 1.99 Å and 3 Rh at 2.05 Å.", "At a charge of 0, HSE06 leaves a force of 1.4 eV/Å, net of any in the perfect cell, on an atom, so that state might gain up to some tenths of an eV by relaxing.", "No run was made at a positive charge, since the search stops where PBEsol shows no level of the defect's own for more holes, so such a state isn't ruled out."], "on_the_method": {"known_error": "Only two deep acceptors' levels were checked, which were 0.06 and 0.13 eV deeper than measured."}}, "run_times": {"this_property": ["Our DFT code, r²SCAN single point (14 atoms, 4×4×4 k-mesh): 4 s on 4 vCPUs (AMD EPYC 9R14).", "Our DFT code, HSE06 single point with band energies (14 atoms, 5×5×5 k-mesh, bands at 3 k-points): 57 s on 16 vCPUs (AMD EPYC).", "Our DFT code, r²SCAN single point with band energies (14 atoms, 5×5×5 k-mesh, bands at 4 k-points): 7 s on 4 vCPUs (AMD EPYC).", "Our DFT code, r²SCAN DFPT Γ-point phonons, permittivity and Born charges with their ground state (14 atoms, 5×5×5 k-mesh, further k-points of its own for the field's response): 37 s on 16 vCPUs (AMD EPYC).", "pydefect, finite-size charge corrections, 11 runs: 2 to 3 s each on 4 vCPUs, summing to 32 s.", "Its runs, timed or not, include those on the perfect crystal, and the semilocal search for the defect's structures."]}}